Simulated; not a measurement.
{"fragment": "SiH2I", "formula": "SiH2I", "covered_by": "Cl*, 14 in the cell, or 8.9 a nm²", "face": "IrSi(011)", "about": "Part of a network of reactions for the thermal atomic layer deposition of IrSi on itself. The slab was cut from the crystal at rev-vdW-DF2's lattice (a = 5.556, b = 3.295, c = 6.265 Å), and is 7.4 Å thick, with its lowest 50% of atoms held and Si outermost. In rev-vdW-DF2 it had the lowest surface energy, by only 1 to 3%, of 38 endings of 9 low-index faces that aren't polar, each in its smallest cell, at chemical potentials midway between those of the film's equilibria with its two neighbouring solids. In rev-vdW-DF2's tests of this slab with Cl, CO and an adatom, a finer k-mesh than the energies' moved an energy of adsorption by up to 0.03 eV (1.6%), and more held layers by 0.07 eV (4.1%), where the percentages are of those energies' mean size.", "method": "Plane-wave PAW DFT in our DFT code. rev-vdW-DF2 made the structures and vibrations, from starts that learned potentials proposed, and r²SCAN+rVV10, optB88-vdW and RPBE are single points on those structures. optB88-vdW is close kin to rev-vdW-DF2, so their agreement shows little. RPBE has no dispersion, so it binds large fragments too weakly, to the slab and to each other. A star marks what is adsorbed. Energies are electronic, with no zero-point energy unless they say so. PET-MAD ran with D3 dispersion. The slab is Ir48Si48, with its lowest 48 atoms held, in a cell of 1.57 nm² by 22.5 Å, with a dipole correction. Its k-mesh is 2×2 shifted for structures and 2×2 shifted for energies, which are extrapolated from a Gaussian smearing of 0.2 eV. Each energy had a search for lower electronic states. rev-vdW-DF2's also tested for a magnet, and the other methods have spin only where it found one. In a bond or a structure the slab's atoms are marked (s) and the layer's (l), and z is from the slab's highest atom under the layer alone. Atoms count as bonded within 1.22 times the sum of their covalent radii plus 0.1 Å, and hollows of different stacking aren't told apart. Wavenumbers are with the slab held still, so by the reduced mass the stretch of a bond to one of its atoms is too low, by up to about half where that atom is much the lighter. The layer is held still too, so the stretch of a heavy atom's bond to one of its light atoms can be several times too low. The layer's copies are spectators, and whatever the equation names is added to them. Every structure has that same count, which stay whole on the slab but are arranged anew, and its energy is taken against the layer alone, as its own search arranged it, which needn't be the lowest way. What is added can squeeze the spectators into the rest of a small cell, which can cost more than on a wide face at this coverage. Only a metal atom that is added, bare or in a complex, may bond to spectators, and not if one of its ligands is their like. Any other bond to one counts as another species, and so as another step. Whether such a layer would form, or last at a process's temperature, isn't tested here.", "the_layer_alone_in_rev-vdW-DF2": {"copies_by_their_bonds": {"Cl to 1 Si": 8, "Cl to 2 Ir": 6}}, "known_errors": ["Against 9 binding energies of H, O and small molecules on Ru, Rh and Ir, derived from measurements, the mean absolute error was 0.33 eV (29% of the mean size) in rev-vdW-DF2, 0.49 (43%) in r²SCAN+rVV10, 0.33 (29%) in optB88-vdW and 0.29 (25%) in RPBE. In rev-vdW-DF2, all of them were too strong. RPBE's error is mostly that of NH₃ and two alkanes, which it binds too weakly or not at all. In rev-vdW-DF2, 7 differences between them of over 0.2 eV (0.61 on average) were 25% off, and 100% had the right sign. So rev-vdW-DF2 missed our pass mark (0.2 eV and 25%, with differences under 50% off and 85% right in sign). Trends between faces are barely tested. No measured case had a halogen, a precursor or a large ligand, or was on Mo or a compound.", "That check is of clean faces. Among spectators only two values were checked, water's binding among O on Ru and CO's barrier to burning among O on Rh (with 0.44 of a layer, against the measured 0.5), and the mean absolute error was 0.18 eV (20% of the mean size) in rev-vdW-DF2, 0.33 (37%) in r²SCAN+rVV10, 0.18 (21%) in optB88-vdW and 0.27 (30%) in RPBE. These are too few for a pass.", "A lower arrangement may exist. A fragment that is no step's reactant has seldom had such a start.", "Of 161 random states and tops on covered faces, a search twice as long from another seed found one lower by over 0.1 eV for 29 (18%), by 1.12 eV at most, and only a higher one for 25. It found one for 1 of the 2 that had none.", "In 14 random cases with no spin in the narrower cells, VASP's r²SCAN+rVV10 gave the saddles' heights over their two ends within 0.008 eV of this program's on average (1.0% of their mean size), and 0.04 eV at worst."], "search": "The learned potential PET-MAD relaxed 64 starts, and then 32 changes to the lowest. Some were set aside, as it bonded to a spectator (19 starts); a spectator rose out of contact with the slab (5 starts); it broke up (2 starts). Another learned potential relaxed the lowest again. DFT relaxed 2 of the proposed structures.", "reaction": "SiH4(g) + HI(g) → SiH2I* + 1.5 H2(g)", "its_energy_eV": {"covered": {"rev-vdW-DF2": -2.21, "r²SCAN+rVV10": -2.37, "optB88-vdW": -2.01, "RPBE": -0.46, "range": "1.91 eV, 108% of their mean size (0.36 eV without RPBE)", "signs": "agree"}, "clean": {"rev-vdW-DF2": -2.59, "r²SCAN+rVV10": -2.89, "optB88-vdW": -2.45, "RPBE": -1.75}}, "rise_from_the_clean_face_eV": {"rev-vdW-DF2": 0.38, "r²SCAN+rVV10": 0.52, "optB88-vdW": 0.45, "RPBE": 1.28, "range": "0.90 eV, 137% of their mean size (0.14 eV without RPBE)", "signs": "agree"}, "in_rev-vdW-DF2": {"bonded": "Si to 2 Ir; H to 1 Ir; I to 2 Ir", "bonded_on_the_clean_face": "Si to 2 Ir; H to 1 Ir; I to 1 Si", "bonds_to_the_slab_Å": {"Si1–Ir(s)": [2.32, 2.38], "H2–Ir(s)": [1.69], "I4–Ir(s)": [2.71, 2.78]}, "own_bonds_Å": {"Si1–H2": 1.84, "Si1–H3": 1.48, "Si1–I4": 2.75}, "bader_charge_e": 1.04, "bader_charges_e": {"Si1": 1.8, "H2": -0.21, "H3": -0.58, "I4": 0.03}, "work_function_eV": {"the_layer_alone": 5.97, "with_it": 5.65}, "wavenumbers_cm-1": "85 112 127 201 272 362 474 570 615 869 1813 2186", "to_the_nearest_spectators_Å": ["H2–Cl(l) 2.62", "H2–Cl(l) 2.92", "Si1–Cl(l) 3.24"], "structure_Å": "Si1 0.00 0.00 0.96; H2 0.37 -1.80 0.89; H3 -0.31 -0.13 2.41; I4 1.71 2.12 1.34; Ir(s) -1.09 0.43 -1.04; Ir(s) 0.99 -1.45 -0.64; Ir(s) 3.12 1.90 -1.04; Ir(s) 0.49 2.98 -0.92; Cl(l) 1.51 -3.82 2.12; Cl(l) -1.88 -3.65 1.01; Cl(l) -1.73 2.52 2.04"}, "doubts": ["Some of these results are doubtful; see the notes after them."], "notes_on_the_results": {"doubts": ["In rev-vdW-DF2 1 of 4 starts of SiH2I* on the clean face didn't stay as they were. The lowest of those became SiH2* + I*, 0.14 eV below the given state, which may be short-lived."]}, "run_times": ["a search for a fragment's layers with the learned potential PET-MAD (120 atoms): 4,595 s on 16 vCPUs (AMD EPYC).", "anneals by molecular dynamics, and relaxations with a learned potential, and not DFT (110 atoms): 106 s on one shared H100.", "relaxations with a learned potential, and not DFT, 2 runs (110 to 114 atoms): 1 s each on one shared H100.", "rev-vdW-DF2 relaxation of a slab in our DFT code, 7 runs (110 to 114 atoms): 89 to 210 s each on 16 vCPUs (AMD EPYC, Intel Xeon).", "rev-vdW-DF2 single point on a slab in our DFT code, with a search for lower electronic states, 3 runs (110 to 114 atoms): 52 to 444 s each on 16 vCPUs (AMD EPYC, Intel Xeon).", "a search for a fragment's poses with the learned potential PET-MAD (100 atoms): 196 s on 16 vCPUs (AMD EPYC).", "a search for a fragment's poses among spectators with the learned potential PET-MAD (114 atoms): 376 s on 16 vCPUs (AMD EPYC).", "r²SCAN+rVV10 single point on a slab in our DFT code, with a search for lower electronic states, 2 runs (110 to 114 atoms): 192 to 228 s each on 16 vCPUs (AMD EPYC, Intel Xeon).", "optB88-vdW single point on a slab in our DFT code, with a search for lower electronic states, 2 runs (110 to 114 atoms): 52 to 65 s each on 16 vCPUs (AMD EPYC, Intel Xeon).", "RPBE single point on a slab in our DFT code, with a search for lower electronic states, 2 runs (110 to 114 atoms): 27 to 49 s each on 16 vCPUs (AMD EPYC, Intel Xeon).", "rev-vdW-DF2 force constants of an adsorbate by finite differences in our DFT code (114 atoms): 410 s on 16 vCPUs (AMD EPYC)."]}